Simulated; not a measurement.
{"formula": "Ta2NbRu", "space_group": "P4/mmm", "property": "Mössbauer parameters", "of": {"nucleus": "99Ru"}, "method": {"name": "r²SCAN", "program": "dft", "known_error": "In our tests its isomer shifts missed 11 measured ones by 0.06 mm/s on average, of a range of 1.9."}, "notes": ["The parameters are for atoms at rest. Velocities are for the γ ray of 89.4 keV. The coupling is eQVzz, for the excited level's tabulated quadrupole moment Q of +231 mb (Stone, IAEA, INDC(NDS)-0833, 2021).", "The isomer shift is against Ru metal, from the density at the nucleus by a straight line that is fitted to the measured shifts of 11 sites. Four of those are complex ions, which we calculated in salts of our own choice. We haven't compared this nucleus's calculated couplings with measured ones.", "Spin–orbit coupling is left out, which can move the gradients at and beside Ta. In our tests it moved some heavy elements' by next to nothing, and Bi's in Bi₂Se₃ by over half."], "values": {"sites": {"Ru": {"isomer_shift_mm_per_s": -0.05, "quadrupole_coupling_mm_per_s": -0.59, "Vzz_1e21_V_per_m2": -7.63, "asymmetry": 0, "Vzz_axis": "along c"}}}, "structure": {"cell": {"a": 3.209, "c": 6.529}, "sites": [["Ta", "2g", 0, 0, 0.2563], ["Nb", "1c", 0.5, 0.5, 0], ["Ru", "1d", 0.5, 0.5, 0.5]], "relaxed_in": "r²SCAN", "starting_structure": "a calculated one from the Open Quantum Materials Database"}, "ground_state": {"method": "r²SCAN", "program": "dft", "energy_above_hull_meV_per_atom": 16, "magnetic_order": "none"}, "notes_on_the_results": {"notes": ["By Löwdin's projections, Ru's d orbitals hold 7.32 electrons, and dxy + dx²−y² − (dxz + dyz)/2 − dz² is +0.02, with z along the axis of Vzz. These counts move charge from anions to cations, so they compare only between sites with like neighbours, and to about 0.03 electron. A positive imbalance makes Vzz more positive, but uneven p orbitals, which aren't counted, often outweigh it.", "The remaining notes are on the crystal's structure and ground state.", "The crystal lies 16 meV per atom above another structure of this formula, one from OQMD in space group P4/mmm too but with its atoms arranged differently."]}, "run_times": {"this_property": ["r²SCAN single point with electric field gradients (4 atoms, 14,872 k-points): 13 s on 16 vCPUs (AMD EPYC).", "r²SCAN single point with electric field gradients (4 atoms, 5,776 k-points): 21 s on 4 vCPUs (AMD EPYC).", "r²SCAN single point (4 atoms, 3,150 k-points): 17 s on 4 vCPUs (AMD EPYC).", "Together these used 6.0 vCPU-minutes."]}}